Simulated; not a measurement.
{"formula": "CsCaYF6", "space_group": "Imma", "property": "band gap", "method": {"name": "HSE06, without phonons or spin–orbit coupling, but for the values that name the coupling", "program": "dft"}, "notes": ["Coordinates of k are in the reciprocal axes of the conventional cell."], "values": {"band_gap_eV": 7.97, "gap_type": "direct", "valence_top_at": "Γ", "conduction_bottom_at": "Γ", "least_direct_gap_eV": 7.97, "band_gap_with_spin_orbit_eV": 7.97}, "structure": {"cell": {"a": 8.067, "b": 8.26, "c": 11.786}, "sites": [["Cs", "4e", 0, 0.25, 0.5671], ["Ca", "4c", 0.25, 0.25, 0.25], ["Y", "4a", 0, 0, 0], ["F", "4e", 0, 0.25, 0.323], ["F", "4e", 0, 0.25, 0.9377], ["F", "16j", 0.1966, 0.0592, 0.1171]], "relaxed_in": "r²SCAN", "starting_structure": "a calculated one from the Alexandria database"}, "ground_state": {"method": "r²SCAN", "program": "dft", "energy_above_hull_meV_per_atom": 92, "band_gap_eV": 6.78, "magnetic_order": "none"}, "notes_on_the_results": {"notes": ["The valence bands are as high at the zone-boundary point k = (0, 0, 1), to within 0.01 eV.", "Spin–orbit coupling doesn't change the gap in r²SCAN on this structure, and so is taken not to change HSE06's."], "on_the_method": {"known_error": "In our tests on 19 halides to which it gave over 6 eV, HSE06 was 2 eV narrower than the measured gap on average."}}, "run_times": {"this_property": ["HSE06 single point with band energies (18 atoms, 16 k-points, bands at 4 k-points): 13 s on 16 vCPUs (AMD EPYC).", "r²SCAN+SOC single point with band energies (18 atoms, 3×3×3 k-mesh, with a search for the band edges over many further k-points): 16 s on 16 vCPUs (AMD EPYC).", "Together these used 7.7 vCPU-minutes.", "Of these, the runs added for a study of the band edges with spin–orbit coupling (methods run: r²SCAN+SOC) used 4.3 vCPU-minutes.", "A calculation may also rest on runs that weren't added for it."]}}